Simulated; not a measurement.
{"material": "amorphous SiO₂/largely crystalline HfO₂ with an oxide layer of 50% Ce and 50% Zr", "family": "dipole layers between amorphous silica and largely crystalline hafnia", "design": {"dopant": "Ce", "codopant": "Zr", "share": 50}, "added_cations_1e14_per_cm2": {"Ce": 3.63, "Zr": 3.63}, "method": "Learned potentials made this structure. NEP89 quenched the two films, and PET-MAD relaxed them, and then, with every mass set to 25 u, melted the middle of the stack at 5000 K, held it at 3200 K for 4.5 ps, cooled it to 1400 K in 9 ps and then to 100 K, and relaxed it. r²SCAN at 500 eV (PAW, Γ point, dipole correction) then relaxed it for up to 12 steps, towards 0.12 eV/Å. Atoms tagged 0 stayed where the potentials put them, and those tagged 2 moved as one body. The undoped stacks' and crystalline oxides' values were calculated beforehand in the DFT code, with the same PAW files. A threshold shift is the vacuum step of a blank, which is the same stack with a layer of HfO₂, less this stack's.", "check_against_measurements": "This method missed its check: for six elements, differences between mean shifts were 0.32 V off, where 0.25 was allowed and predicting no change gives 0.44. That supports a large change's direction, and not its size. The other quantities are unchecked. No measured shift was compared for Ce. No measured shift was compared for Zr.", "limits": "There is no silicon channel, gate metal or fixed charge, and the layer was put at the interface by hand. The potentials have no explicit long-range electrostatics. PET-MAD's energies favour large dipoles more than r²SCAN's do, so it probably exaggerates differences between layers. The slab's free faces can set its gap. The melt's height is fixed by an assumed volume for each oxide, which the added thickness mostly repeats.", "note": "This is one small glass. Its step scatters from glass to glass by 0.6 to 1.2 V, depending on the layer, so only the mean of many is a prediction. A state's shares are as the DFT code divides it among the atoms, and another division would give other shares.", "zero_of_the_shifts": "The blank only adds HfO₂ to HfO₂, which should shift nothing, yet its vacuum step lies 0.26 ± 0.05 V from that of the stack with no layer, for an unknown cause. So the zero of these shifts is unsure by about that much, and those from the blank were mostly more negative than the measured ones.", "threshold_shift_of_all_cells_V": {"mean": -0.404, "standard_error": 0.06, "cells": 124, "mean_from_the_stack_with_no_layer": -0.144}, "r2SCAN": {"vacuum_step_hafnia_less_silica_eV": -1.189, "slab_gap_eV": 1.737, "highest_filled_state_shares": {"O": 0.93, "Si": 0.0, "Hf": 0.02, "Ce": 0.04, "Zr": 0.01}, "lowest_empty_state_shares": {"O": 0.03, "Si": 0.0, "Hf": 0.0, "Ce": 0.97, "Zr": 0.0}, "threshold_shift_V": -0.404, "largest_force_left_eV_per_angstrom": 0.519, "dopants": {"Ce": {"effective_coordination_number": 5.24, "oxygen_bond_angstrom": 2.23, "share_of_its_oxygens_on_Si": 0.24, "share_of_its_oxygens_on_Hf": 0.67}, "Zr": {"effective_coordination_number": 5.44, "oxygen_bond_angstrom": 2.067, "share_of_its_oxygens_on_Si": 0.27, "share_of_its_oxygens_on_Hf": 0.59}}, "Si_O_Si_bridges": 43, "oxygens_on_one_Si": 10, "O_O_bonds": 0}, "structure_from_the_learned_potentials": {"cell_angstrom": [10.5, 10.5, 30.0], "elements": "O O O Si O O Si O O Si Si Si O O Si Si O Si O Si O Si Si Si O O Si O Si O O O Si Si O O Si O O Si O O Si O O O O O O O O O O Si O Si Si O O Si O O O O O O O O Si O O O O O O O Hf Hf Hf Hf Hf Hf O Hf O Hf O O O O Hf O Hf O O O Hf O O Hf O O O O O O Hf Hf O O O O Hf Hf O O O O O O O O O O Hf O O O O O Hf Hf Hf Hf O Hf O Hf O O O O O Hf O O O Ce Ce Ce O O O O Zr Zr O O Zr O O O Zr O O Ce O O", "tags": "100100001000001110111101111100100010100001000010111100110001100001110101211222212111111212221122221122111111212121212111212221212211222212121221111111111111111111111111", "positions_angstrom": [[4.073, 4.99, 15.362], [1.394, 6.51, 7.75], [8.62, 4.161, 5.492], [0.501, 6.247, 11.2], [8.257, 10.079, 9.032], [5.277, 7.773, 5.964], [3.845, 8.242, 6.532], [9.301, 0.424, 6.93], [5.163, 8.508, 10.302], [4.896, 7.31, 9.242], [1.675, 0.043, 9.118], [8.517, 4.153, 8.62], [9.757, 8.275, 7.664], [2.667, 0.768, 8.081], [8.528, 10.056, 10.664], [7.031, 2.256, 11.351], [5.731, 1.871, 12.218], [6.628, 7.547, 6.818], [4.406, 6.036, 10.074], [4.679, 8.682, 11.817], [6.518, 2.659, 9.849], [7.455, 7.8, 12.657], [4.367, 3.67, 6.535], [3.628, 6.312, 16.166], [0.225, 1.456, 12.702], [1.96, 5.633, 10.84], [8.374, 4.964, 11.502], [9.984, 5.069, 11.651], [2.022, 5.938, 6.367], [6.277, 7.185, 8.385], [7.854, 8.778, 11.427], [3.202, 4.806, 6.4], [3.911, 0.792, 7.07], [8.727, 9.536, 7.581], [3.081, 1.994, 12.62], [3.847, 7.892, 8.136], [0.786, 0.182, 11.899], [3.892, 2.138, 6.112], [4.679, 3.568, 8.124], [0.535, 7.675, 8.47], [0.061, 2.708, 6.661], [7.798, 3.534, 12.01], [7.195, 4.681, 6.162], [7.486, 8.92, 6.75], [1.434, 8.998, 8.714], [0.747, 5.16, 5.65], [7.952, 8.044, 14.17], [3.81, 9.864, 6.289], [0.01, 7.077, 9.895], [7.954, 0.941, 11.253], [10.397, 8.616, 18.276], [4.742, 4.833, 18.896], [7.202, 4.192, 7.7], [10.064, 4.243, 6.312], [7.654, 6.247, 12.191], [3.422, 6.035, 11.371], [5.148, 2.332, 9.053], [7.341, 6.294, 6.101], [0.371, 0.977, 8.917], [4.254, 1.329, 11.766], [1.953, 0.183, 10.722], [2.702, 7.331, 5.778], [9.688, 4.899, 7.763], [8.979, 2.593, 8.737], [5.714, 4.137, 5.684], [0.704, 7.147, 12.51], [3.918, 5.051, 12.491], [8.141, 5.003, 9.912], [9.943, 1.676, 7.785], [4.931, 10.0, 18.634], [5.21, 1.019, 8.066], [4.113, 1.858, 10.225], [9.965, 0.832, 24.508], [3.424, 7.512, 15.064], [2.962, 4.52, 20.852], [1.216, 3.225, 22.492], [2.968, 4.642, 22.973], [1.216, 1.98, 24.08], [8.222, 7.224, 24.083], [2.816, 1.197, 17.811], [6.468, 4.644, 22.972], [8.051, 8.651, 20.267], [9.882, 2.962, 15.814], [9.94, 5.563, 19.204], [2.362, 5.886, 17.114], [4.722, 8.912, 20.207], [6.463, 4.267, 20.923], [8.227, 8.474, 22.5], [10.212, 1.668, 20.254], [1.218, 5.753, 22.693], [9.969, 9.889, 22.986], [1.219, 8.474, 22.5], [1.342, 8.72, 20.124], [0.842, 2.057, 17.802], [9.972, 8.521, 24.462], [2.967, 8.523, 24.456], [8.217, 1.978, 24.078], [2.966, 3.275, 24.448], [8.073, 9.896, 18.688], [6.592, 6.057, 18.374], [9.966, 3.274, 24.453], [4.717, 0.504, 22.689], [1.244, 4.34, 18.919], [3.228, 7.637, 19.532], [8.464, 6.861, 19.452], [5.81, 8.123, 12.868], [4.743, 3.334, 20.319], [1.104, 3.888, 16.788], [4.719, 5.757, 22.685], [4.812, 2.667, 14.634], [6.465, 3.274, 24.444], [2.944, 9.71, 20.947], [2.965, 9.891, 22.982], [2.815, 5.757, 19.168], [2.972, 6.08, 24.501], [3.037, 2.112, 19.823], [8.219, 0.501, 22.694], [6.112, 2.016, 19.576], [6.501, 9.774, 20.933], [3.029, 3.206, 17.183], [2.967, 0.834, 24.504], [0.966, 6.704, 19.865], [1.215, 0.502, 22.695], [4.715, 3.23, 22.489], [6.467, 9.892, 22.981], [1.585, 10.323, 18.835], [6.469, 6.08, 24.5], [6.101, 7.474, 19.749], [8.223, 3.225, 22.492], [8.22, 5.754, 22.689], [8.306, 3.466, 16.945], [6.496, 0.675, 17.877], [4.716, 1.98, 24.074], [4.72, 7.227, 24.079], [9.968, 6.079, 24.505], [9.969, 4.64, 22.977], [6.644, 4.685, 16.72], [1.219, 7.226, 24.084], [9.973, 5.155, 17.218], [6.47, 8.522, 24.453], [8.066, 4.44, 18.806], [4.718, 8.479, 22.497], [6.465, 0.834, 24.502], [1.252, 2.914, 20.373], [9.969, 4.305, 20.813], [6.571, 9.881, 16.222], [1.413, 9.851, 13.189], [8.115, 2.767, 20.32], [6.016, 8.17, 15.524], [9.4, 8.34, 16.492], [0.519, 7.777, 15.292], [10.077, 9.921, 11.107], [6.891, 2.166, 16.437], [9.954, 9.448, 20.745], [1.773, 8.035, 13.876], [10.096, 0.364, 18.462], [1.677, 3.494, 14.838], [4.313, 10.208, 12.084], [5.066, 3.312, 16.425], [4.877, 6.847, 17.085], [7.443, 7.272, 16.957], [8.512, 1.883, 18.276], [3.373, 3.614, 13.791], [4.721, 1.486, 17.284], [9.832, 10.489, 16.397], [0.619, 1.278, 14.868], [3.407, 7.619, 12.018], [2.206, 0.585, 15.938]]}, "structure_after_r2SCAN": {"cell_angstrom": [10.5, 10.5, 30.0], "elements": "O O O Si O O Si O O Si Si Si O O Si Si O Si O Si O Si Si Si O O Si O Si O O O Si Si O O Si O O Si O O Si O O O O O O O O O O Si O Si Si O O Si O O O O O O O O Si O O O O O O O Hf Hf Hf Hf Hf Hf O Hf O Hf O O O O Hf O Hf O O O Hf O O Hf O O O O O O Hf Hf O O O O Hf Hf O O O O O O O O O O Hf O O O O O Hf Hf Hf Hf O Hf O Hf O O O O O Hf O O O Ce Ce Ce O O O O Zr Zr O O Zr O O O Zr O O Ce O O", "tags": "100100001000001110111101111100100010100001000010111100110001100001110101211222212111111212221122221122111111212121212111212221212211222212121221111111111111111111111111", "positions_angstrom": [[4.69, 5.211, 15.131], [1.394, 6.51, 7.75], [8.62, 4.161, 5.492], [0.519, 6.241, 11.229], [8.257, 10.079, 9.032], [5.277, 7.773, 5.964], [3.845, 8.242, 6.532], [9.301, 0.424, 6.93], [5.189, 8.477, 10.315], [4.896, 7.31, 9.242], [1.675, 0.043, 9.118], [8.517, 4.153, 8.62], [9.757, 8.275, 7.664], [2.667, 0.768, 8.081], [8.505, 10.05, 10.674], [7.03, 2.276, 11.349], [5.704, 1.931, 12.217], [6.628, 7.547, 6.818], [4.338, 6.01, 9.96], [4.728, 8.652, 11.837], [6.516, 2.662, 9.846], [7.463, 7.831, 12.744], [4.367, 3.67, 6.535], [4.047, 6.509, 15.845], [0.374, 1.599, 12.532], [1.975, 5.563, 10.978], [8.372, 5.002, 11.523], [9.981, 5.088, 11.693], [2.022, 5.938, 6.367], [6.277, 7.185, 8.385], [7.884, 8.779, 11.472], [3.202, 4.806, 6.4], [3.911, 0.792, 7.07], [8.727, 9.536, 7.581], [3.193, 1.97, 12.775], [3.847, 7.892, 8.136], [0.79, 0.216, 11.832], [3.892, 2.138, 6.112], [4.679, 3.568, 8.124], [0.535, 7.675, 8.47], [0.061, 2.708, 6.661], [7.783, 3.558, 12.015], [7.195, 4.681, 6.162], [7.486, 8.92, 6.75], [1.434, 8.998, 8.714], [0.747, 5.16, 5.65], [7.976, 8.168, 14.229], [3.81, 9.864, 6.289], [0.057, 7.04, 9.893], [7.919, 0.938, 11.267], [10.867, 8.856, 18.126], [5.412, 4.932, 18.546], [7.202, 4.192, 7.7], [10.064, 4.243, 6.312], [7.674, 6.27, 12.257], [3.477, 5.993, 11.332], [5.148, 2.332, 9.053], [7.341, 6.294, 6.101], [0.371, 0.977, 8.917], [4.251, 1.297, 11.769], [1.991, 0.178, 10.706], [2.702, 7.331, 5.778], [9.688, 4.899, 7.763], [8.979, 2.593, 8.737], [5.714, 4.137, 5.684], [0.702, 7.237, 12.466], [4.228, 5.018, 12.313], [8.158, 5.004, 9.923], [9.943, 1.676, 7.785], [5.854, 9.841, 17.988], [5.21, 1.019, 8.066], [4.108, 1.854, 10.24], [10.674, 1.128, 24.223], [3.609, 7.682, 14.823], [3.708, 4.823, 20.556], [1.925, 3.521, 22.207], [3.678, 4.938, 22.689], [1.925, 2.276, 23.795], [8.931, 7.52, 23.798], [3.426, 1.52, 17.598], [7.177, 4.939, 22.688], [8.835, 8.922, 20.053], [10.537, 3.143, 15.672], [10.657, 5.864, 18.979], [2.838, 6.033, 16.836], [5.452, 9.112, 19.884], [7.104, 4.609, 20.582], [8.936, 8.77, 22.216], [10.852, 1.917, 20.118], [1.927, 6.049, 22.408], [10.678, 10.184, 22.701], [1.929, 8.77, 22.215], [2.079, 8.97, 19.895], [1.516, 2.392, 17.861], [10.681, 8.817, 24.178], [3.676, 8.818, 24.171], [8.926, 2.273, 23.793], [3.675, 3.571, 24.164], [8.786, 10.244, 18.528], [7.291, 6.151, 18.435], [10.676, 3.569, 24.169], [5.426, 0.8, 22.404], [1.939, 4.667, 18.698], [3.884, 7.919, 19.253], [9.097, 7.036, 19.43], [5.834, 8.14, 12.89], [5.426, 3.497, 20.069], [1.706, 4.13, 16.597], [5.428, 6.053, 22.4], [5.397, 2.776, 14.709], [7.174, 3.57, 24.159], [3.713, 9.988, 20.637], [3.675, 10.187, 22.697], [3.533, 6.02, 18.869], [3.681, 6.376, 24.217], [3.688, 2.344, 19.673], [8.929, 0.796, 22.409], [6.891, 2.122, 19.595], [7.197, 9.989, 20.62], [3.635, 3.461, 16.939], [3.676, 1.13, 24.22], [1.675, 6.988, 19.623], [1.924, 0.798, 22.41], [5.424, 3.526, 22.205], [7.176, 10.187, 22.697], [2.272, 10.516, 18.538], [7.178, 6.376, 24.216], [6.639, 7.541, 19.699], [8.932, 3.521, 22.207], [8.929, 6.049, 22.405], [8.972, 3.787, 16.748], [7.254, 1.01, 17.703], [5.425, 2.276, 23.789], [5.43, 7.522, 23.795], [10.677, 6.374, 24.221], [10.678, 4.936, 22.693], [7.315, 5.045, 16.597], [1.928, 7.521, 23.799], [10.57, 5.352, 17.025], [7.179, 8.818, 24.169], [8.795, 4.66, 18.628], [5.428, 8.775, 22.213], [7.174, 1.13, 24.217], [1.913, 3.187, 20.083], [10.682, 4.587, 20.55], [7.652, 10.254, 16.071], [1.42, 9.944, 13.159], [8.845, 2.983, 20.116], [6.301, 8.735, 15.972], [9.697, 8.817, 16.34], [0.698, 7.852, 15.214], [10.073, 9.965, 11.084], [7.482, 2.516, 16.319], [10.675, 9.766, 20.52], [1.88, 8.098, 13.76], [10.781, 0.612, 18.316], [2.243, 3.744, 14.652], [4.321, 10.185, 12.071], [5.704, 3.67, 16.396], [5.16, 7.1, 16.9], [7.815, 7.688, 17.124], [9.2, 2.16, 18.037], [4.0, 3.654, 13.749], [5.415, 1.9, 17.544], [10.578, 10.815, 16.253], [1.22, 1.556, 14.548], [3.447, 7.575, 11.974], [2.863, 0.978, 15.724]]}, "run_times": ["melt and quench of 2 cells with the learned potential PET-MAD, 64 runs (168 atoms): 3,961 to 6,236 s each on 4 vCPUs (AMD EPYC, Intel Xeon).", "r²SCAN relaxation, 126 runs (168 atoms): 419 to 7,261 s each on 16 vCPUs (AMD EPYC, Intel Xeon).", "HSE06 single point, 4 runs (168 atoms): 572 to 2,660 s each on 16 vCPUs (AMD EPYC, Intel Xeon).", "r²SCAN relaxation, with no result as it passed its time limit: 21,604 s on 16 vCPUs (AMD EPYC)."]}